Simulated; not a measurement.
{"formula": "Nb6VW5", "space_group": "Immm", "property": "magnetic ground state among collinear orders", "method": {"name": "r²SCAN", "program": "dft", "known_error": "On metals of V to Ni other than oxides and halides in our tests, it told rightly whether a magnet has a net moment or is an antiferromagnet in 82 of 96, made strong magnets' net moments 14% too large on average, and gave moments to 13 of 22 that have no magnetic order. Its competing phases and elements may have used any of our builds. Put on one zero, their energies agreed within 0.13 meV per atom in nine of ten, but about one magnetic run in fifty ended in another state."}, "notes": ["The moments are spins alone, and a site's is that within a sphere whose radius is about 0.4 of its atom's shortest bond.", "A label such as Nb1 counts that element's sites, in the structure's order.", "The values with spin–orbit coupling rest on a further run, with no atom moved and the spins started along c. All the others leave it out.", "Plain r²SCAN's moments in the antiferromagnetic metals that we tested were about right where the measured ones are large, but 1 to 2 μB too high where those are about 2 μB or less. Plain r²SCAN also gives moments, small or large, to many metals that have no magnetic order."], "caution": "Some of these results are doubtful; see the notes after them.", "structure": {"cell": {"a": 4.557, "b": 6.439, "c": 13.696}, "sites": [["Nb", "4g", 0, 0.2507, 0], ["Nb", "8l", 0, 0.2496, 0.3329], ["V", "2b", 0, 0.5, 0.5], ["W", "2c", 0.5, 0.5, 0], ["W", "4i", 0, 0, 0.1648], ["W", "4j", 0.5, 0, 0.333]], "relaxed_in": "r²SCAN", "starting_structure": "a calculated one from the Alexandria database"}, "values": {"magnetic_order": "antiferromagnetic", "kind_of_order_is_decided_in_this_method": false, "net_moment_μB_per_formula_unit": 0.0, "site_moments_μB": {"Nb1": [0.06, -0.06], "V": [1.49, -1.49]}, "with_spin_orbit": {"sizes_of_spin_moments_μB": {"V": 1.49}}, "without_it_on_the_same_k_points": {"sizes_of_spin_moments_μB": {"V": 1.49}}, "list_of_orders": [{"order": "spins opposed in all of the V–V pairs at 4.56 Å, all at 6.44 Å and half at 7.90 Å", "energy_meV_per_magnetic_atom": -12.0}, {"order": "the ground state's order (spins opposed in none of the V–V pairs at 4.56 Å, all at 6.44 Å and half at 7.90 Å)", "energy_meV_per_magnetic_atom": -11.3}, {"order": "parallel spins", "energy_meV_per_magnetic_atom": 0}, {"order": "spins opposed in none of the V–V pairs at 4.56 Å, none at 6.44 Å and all at 7.90 Å", "energy_meV_per_magnetic_atom": 17.7}]}, "ground_state": {"method": "r²SCAN", "program": "dft", "energy_above_hull_meV_per_atom": 34}, "notes_on_the_results": {"notes": ["By their coarse meshes of k-points, the list's energies can be several meV off.", "The magnetic order is undecided, since the lowest states are too close to rank with confidence. One of them has a net moment of 1.6 μB per formula unit, and the values are for another. Spins are parallel out to 4.56 Å, and opposed in all of the V–V pairs at 6.44 Å and in 2/3 at 7.90 Å. The spins form alternating (011) layers, 5.8 Å apart.", "This is the lowest state found from six collinear starts. The list's distances and energies, per V, are from rougher runs with fewer k-points, on the structure relaxed from parallel spins. With the two compared states relaxed and with the full k-points, this state lies 3.8 meV per V below parallel spins. The order that is lowest in the list has no final run to set against this one, so the pattern of the opposed spins is in doubt. The list leaves out further states, from +19.7 up."]}}